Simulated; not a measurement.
{"formula": "Y2RhCu3", "space_group": "Fmmm", "property": "relaxed structure and formation energy", "method": {"name": "r²SCAN", "program": "dft", "known_error": "On alloys and other crystals with few anions or none in our tests, it missed measured formation enthalpies by 0.05 eV per atom and volumes by 1.5% on average. Its competing phases and elements may have used any of our builds. Put on one zero, their energies agreed within 0.13 meV per atom in nine of ten, but about one magnetic run in fifty ended in another state."}, "notes": ["A learned potential took the relaxation's first steps, and DFT finished it. No distortion of lower symmetry was looked for, except any that an order of spins or orbitals brings, so the crystal may be unstable against one.", "The hull is built from a list of measured and predicted phases of these elements, in the same method. Most of those were relaxed by a learned potential and then loosely by DFT, which in a few left the potential's cell as it was.", "In our tests the cohesive energies of 22 transition metals missed by 0.4 eV per atom on average, and a compound carries its elements' errors in proportion.", "The states at the Fermi level are averaged over about 0.1 eV.", "A label such as Y1 counts that element's sites, in the structure's order.", "The formation energy is relative to hcp Y (ferromagnetic in r²SCAN, unlike the real metal; the moments lower that metal by about 40 meV per Y atom), fcc Rh and fcc Cu.", "Our list of phases has no other structure of this formula, so none was compared."], "values": {"formation_energy_eV_per_atom": -0.369, "energy_above_hull_meV_per_atom": 68, "cohesive_energy_eV_per_atom": 4.6, "band_gap_eV": 0.0, "states_at_fermi_level_per_eV_per_atom": 0.58, "unenhanced_sommerfeld_coefficient_mJ_per_K2_per_mol_of_atoms": 1.37, "density_g_per_cm3": 7.07, "volume_Å3_per_atom": 18.45, "magnetic_order": "none", "dimensions_of_bonding": 3, "is_polar": false, "nearest_neighbours_Å": {"Cu–Cu": 2.36, "Rh–Cu": 2.47, "Y–Rh": 2.93, "Y–Cu": 3.01}, "neighbours": {"Y1": "8 Cu (4 at 3.02 and 4 at 3.05 Å), 4 Rh at 3.06 Å and 2 Y at 3.63 Å", "Y2": "2 Rh at 2.93 Å, 10 Cu (6 at 3.01 and 4 at 3.05 Å) and 1 Y at 3.56 Å", "Rh": "3 Cu (2 at 2.47 and 1 at 2.49 Å) and 6 Y (2 at 2.93 and 4 at 3.06 Å)", "Cu1": "2 Cu at 2.38 Å, 1 Rh at 2.49 Å and 6 Y (2 at 3.01 and 4 at 3.05 Å)", "Cu2": "2 Cu at 2.36 and 2.38 Å, 1 Rh at 2.47 Å and 6 Y (2 at 3.01, 2 at 3.02 and 2 at 3.05 Å)"}, "lowest_mixture_of_other_formulas": [{"formula": "YCu2", "space_group": "Imma", "share_of_atoms": 0.333, "formation_energy_eV_per_atom": -0.244, "structure_is_from": "the Materials Project"}, {"formula": "YCu5", "space_group": "P6/mmm", "share_of_atoms": 0.333, "formation_energy_eV_per_atom": -0.194, "structure_is_from": "the Materials Project"}, {"formula": "YRh", "space_group": "Pm-3m", "share_of_atoms": 0.333, "formation_energy_eV_per_atom": -0.874, "structure_is_from": "the Materials Project"}], "energy_above_that_mixture_meV_per_atom": 68}, "structure": {"cell": {"a": 7.258, "b": 8.487, "c": 14.377}, "sites": [["Y", "8f", 0.25, 0.25, 0.25], ["Y", "8g", 0.2449, 0, 0], ["Rh", "8i", 0, 0, 0.1621], ["Cu", "8i", 0, 0, 0.335], ["Cu", "16m", 0, 0.2427, 0.4178]], "relaxed_in": "r²SCAN", "before_relaxation": {"source": "a calculated one from the Alexandria database", "space_group": "Fmmm", "cell": {"a": 7.126, "b": 8.649, "c": 14.636}, "sites": [["Y", "8f", 0.25, 0.25, 0.25], ["Y", "8g", 0.2452, 0, 0], ["Rh", "8i", 0, 0, 0.1626], ["Cu", "8i", 0, 0, 0.3355], ["Cu", "16m", 0, 0.2432, 0.4178]]}}, "notes_on_the_results": {"notes": ["No lower state came from starting with parallel or opposed spins."]}, "run_times": {"relaxation_and_ground_state": ["The learned potential PET-MAD, first guess at the structure, which DFT may not use (12 atoms): 13 s on 4 vCPUs (AMD EPYC).", "r²SCAN single point, 4 runs (12 atoms): from 16 s (189 k-points, light settings) to 31 s (384 k-points) on 4 vCPUs (Intel Xeon), summing to 80 s.", "r²SCAN single point, 8 runs (spin-polarised, light settings): from 8 s to 34 s (both of those: 12 atoms, 189 k-points) on 16 vCPUs, summing to 2.2 min.", "r²SCAN relaxation, 2 runs (12 atoms, 5 steps): 14 s (189 k-points) and 26 s (384 k-points) on 16 vCPUs.", "r²SCAN single point with band energies (12 atoms, 192 k-points, bands at 193 k-points): 40 s on 16 vCPUs (Intel Xeon).", "Together these used 62 vCPU-minutes."]}}